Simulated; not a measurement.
{"formula": "C2H10N12O", "space_group": "P-1", "property": "band gap", "method": {"name": "HSE06, without phonons or spin–orbit coupling, but for the values that name the coupling", "program": "dft", "known_error": "In our tests on crystals of molecules or rare-gas atoms, HSE06's gap was 2 to 4.6 eV narrower than our G₀W₀'s and 3.8 narrower than one measured band gap, though 0.3 above one edge of absorption."}, "notes": ["HSE06's band edges were sought on its k-mesh, at points where the ground state's bands lie at or near their edges, and where its own levels pointed to a narrower gap. So a place that symmetry doesn't fix is usually taken from those bands, and is only rough.", "Coordinates of k are in the reciprocal axes of the conventional cell."], "values": {"band_gap_eV": 4.64, "gap_type": "indirect", "valence_top_at": "zone-boundary point k = (0.5, 0.5, 0.5)", "conduction_bottom_at": "Γ", "least_direct_gap_eV": 4.93, "least_direct_gap_at": "near k = (−0.45, 0.29, 0.21)", "band_gap_with_spin_orbit_eV": 4.64}, "structure": {"cell": {"a": 3.568, "b": 8.309, "c": 14.297, "alpha": 76.05, "beta": 82.04, "gamma": 87.72}, "sites": [["C", "2i", 0.0529, 0.2432, 0.1942], ["C", "2i", 0.1309, 0.2609, 0.2872], ["H", "2i", 0.0466, 0.1872, 0.6461], ["H", "2i", 0.2645, 0.1419, 0.934], ["H", "2i", 0.2225, 0.6121, 0.185], ["H", "2i", 0.3066, 0.1671, 0.74], ["H", "2i", 0.3576, 0.44, 0.8698], ["H", "2i", 0.3176, 0.6604, 0.0608], ["H", "2i", 0.3611, 0.8851, 0.1398], ["H", "2i", 0.3958, 0.0337, 0.6673], ["H", "2i", 0.4042, 0.751, 0.4602], ["H", "2i", 0.4586, 0.6228, 0.3872], ["O", "2i", 0.0977, 0.4636, 0.7177], ["N", "2i", -0.0028, 0.8638, 0.9233], ["N", "2i", 0.0767, 0.636, 0.8744], ["N", "2i", 0.051, 0.3964, 0.323], ["N", "2i", 0.104, 0.1008, 0.1657], ["N", "2i", 0.1039, 0.708, 0.947], ["N", "2i", 0.1588, 0.366, 0.4119], ["N", "2i", 0.3153, 0.1542, 0.6695], ["N", "2i", 0.2873, 0.1474, 0.3539], ["N", "2i", 0.2994, 0.2154, 0.429], ["N", "2i", 0.3882, 0.7415, 0.391], ["N", "2i", 0.4152, 0.1937, 0.868], ["N", "2i", 0.4331, 0.6516, 0.1252]], "relaxed_in": "r²SCAN+rVV10", "starting_structure": "a calculated one from the Materials Cloud three-dimensional crystals database, as copied in the data set Massive Atomic Diversity"}, "ground_state": {"method": "r²SCAN+rVV10", "program": "dft", "energy_above_hull_meV_per_atom": 312, "band_gap_eV": 3.67, "magnetic_order": "none"}, "notes_on_the_results": {"notes": ["Spin–orbit coupling doesn't change the gap in r²SCAN on this structure, and so is taken not to change HSE06's."]}, "run_times": {"this_property": ["HSE06 single point with band energies (50 atoms, 16 k-points, bands at 5 k-points): 19 s on 16 vCPUs (AMD EPYC).", "r²SCAN single point, 2 runs (50 atoms): 13 s (32 k-points) and 13 s (112 k-points) on 16 vCPUs.", "r²SCAN single point with band energies, 2 runs (50 atoms, 32 k-points): 15 s (bands at 44 k-points) and 38 s (bands at 131 k-points) on 16 vCPUs (Intel Xeon).", "r²SCAN+SOC single point with band energies (50 atoms, 32 k-points, with a search for the band edges over many further k-points): 56 s on 16 vCPUs (Intel Xeon).", "Together these used 41 vCPU-minutes.", "Of these, the runs added for a study of the band edges with spin–orbit coupling (methods run: r²SCAN, r²SCAN+SOC) used 36 vCPU-minutes.", "A calculation may also rest on runs that weren't added for it."]}}